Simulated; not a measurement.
{"step": "Al(CH3)3Cl* + TiCpCl2* → Ti(CH3)CpCl2* + Al(CH3)2Cl*", "abbreviations": {"Cp": "cyclopentadienyl, C5H5"}, "face": "Al₃Ti(110)", "about": "Part of a network of reactions for the thermal atomic layer deposition of Al3Ti on itself. The slab was cut from the crystal at rev-vdW-DF2's lattice (a = 3.833, c = 8.610 Å), and is 8.1 Å thick, with its lowest 57% of atoms held and Al outermost. In rev-vdW-DF2 it had the lowest surface energy of 23 endings of 9 low-index faces that aren't polar, each in its smallest cell, at chemical potentials midway between those of the film's equilibria with its two neighbouring solids. In rev-vdW-DF2's tests of this slab with Cl, CO and an adatom, a finer k-mesh than the energies' moved an energy of adsorption by up to 0.03 eV (1.9%), a wider cell (where the site was the same) by 0.007 eV (0.5%), and more held layers by 0.07 eV (4.5%), where the percentages are of those energies' mean size.", "method": "Plane-wave PAW DFT in our DFT code. rev-vdW-DF2 made the structures and vibrations, from starts that learned potentials proposed, and r²SCAN+rVV10, optB88-vdW and RPBE are single points on those structures. optB88-vdW is close kin to rev-vdW-DF2, so their agreement shows little, and RPBE has no dispersion, so it binds large fragments too weakly. A star marks what is adsorbed. Each fragment is alone in its cell on a clean face, where a film that grows is crowded and rough. Energies are electronic, with no zero-point energy unless they say so. The slab is Al88Ti24, with its lowest 64 atoms held, in a cell of 1.87 nm² by 27.5 Å, with a dipole correction. Its k-mesh is 2×2 shifted for structures and 2×2 shifted for energies, which are extrapolated from a Gaussian smearing of 0.2 eV. Each energy had a search for lower electronic states. rev-vdW-DF2's also tested for a magnet, and the other methods have spin only where it found one. Wavenumbers are with the slab held still, so by the reduced mass the stretch of a bond to one of its atoms is too low, by up to about half where that atom is much the lighter. Reactants and products are each at their lowest found, and apart, from runs that aren't among those timed here. For a metal complex that any cycle doses, a whole silane, H2, O2, O3 and N2O, that is only among the forms in which it lands from the gas. Atoms count as bonded within 1.22 times the sum of their covalent radii plus 0.1 Å, and hollows of different stacking aren't told apart.", "search": "The learned potential PET-MAD began 36 scans and 80 guesses with the bonds half made, and refined the lowest. Another learned potential climbed from 32 copies of the lowest tops. DFT tried 2 of the lowest paths, and a lower one may exist. Moves between sites and conformers are taken to be faster than the step. One calculator jumped between all these structures, which is the likely cause of any warning on its trajectory's energy.", "known_errors": ["Against 15 barriers of small molecules on Ru, Rh, Ir and NiAl, derived from measurements (three are those of functionals that match molecular beams, one of them RPBE), the mean absolute error was 0.41 eV (46% of the mean size) in rev-vdW-DF2, 0.50 (55%) in r²SCAN+rVV10, 0.35 (39%) in optB88-vdW and 0.16 (18%) in RPBE. On average rev-vdW-DF2 put the 7 from the gas 0.56 eV (77%) too low, the 5 splittings on the surface 0.29 eV (31%) too low and the 3 recombinations 0.28 eV (22%) too high. In rev-vdW-DF2, 29 differences between them of over 0.2 eV (0.87 on average) were 58% off, and 86% had the right sign. So rev-vdW-DF2 missed our pass mark (0.2 eV and 25%, with differences under 50% off and 85% right in sign). RPBE met it. Trends between faces are barely tested. No measured case had a halogen, a precursor or a large ligand, or was on Mo or a silicide.", "In all 26 whole reactions that were checked against tabulated enthalpies (of metal halides, carbonyls and RuO₄), all four methods put the way from the gaseous precursor to the film too far uphill, by a mean 1.6 to 1.9 eV a molecule (47% to 57% of the mean size). Their spread doesn't show this error, and how it's shared among the steps is unknown.", "A random 162 steps were searched again on PET-MAD alone, about three times as hard and from another seed. In rev-vdW-DF2 its top was over 0.1 eV lower (about 14% of a typical barrier) in 24, and that much higher in 11. Only 10 of the lower ones were converged saddles that lead to the products, and those were at most 0.5 eV lower.", "As a test of the program alone, VASP made r²SCAN+rVV10 single points on the same structures for 1099 steps of smaller fragments without spin. Its barriers differed from our DFT code's by a mean 0.004 eV (0.6% of their mean size), and by at most 0.03."], "outcome": "On the lowest proposed path DFT couldn't converge this step's saddle, so the barrier is only an estimate, which may be too high or too low. The top is no stationary point: DFT relaxed it with its reacting coordinates held where PET-MAD's path was highest, and with springs on any other bond within the adsorbate that was about to part. Its distances from the slab were held too, as a first relaxation slid away from that point or was otherwise unsound. ", "reaction_energy_eV": {"rev-vdW-DF2": 0.35, "r²SCAN+rVV10": 0.59, "optB88-vdW": 0.45, "RPBE": 0.9, "range": "0.55 eV, 96% of their mean size (0.24 eV without RPBE)", "signs": "agree"}, "in_rev-vdW-DF2": {"apart": {"Al(CH3)3Cl*": "C to 1 Al; Cl to 1 Al", "TiCpCl2*": "Ti to 4 Al and 1 Ti; Cl to 1 Al (×2)", "Al(CH3)2Cl*": "Al to 4 Al and 1 Ti; Cl to 2 Al", "Ti(CH3)CpCl2*": "Ti to 4 Al and 1 Ti; C to 1 Al (×3); Cl to 1 Al (×2)"}, "at_the_top": {"bonds_to_the_slab_Å": {"Cl26–Al(s)": [2.51], "Cl27–Al(s)": [2.42]}, "own_bonds_Å": {"Al1–C6": 1.95, "Al1–C10": 1.94, "Al1–Cl14": 2.18, "C2–Ti15": 2.12, "Ti15–C16": 2.35, "Ti15–C18": 2.34, "C16–C18": 1.42, "Ti15–C20": 2.32, "C18–C20": 1.42, "Ti15–C22": 2.32, "C20–C22": 1.42, "Ti15–C24": 2.34, "C16–C24": 1.42, "C22–C24": 1.42, "Ti15–Cl26": 2.36, "Ti15–Cl27": 2.41}, "bader_charge_e": -0.79, "bader_charges_e": {"Al1": 2.25, "C2": -0.39, "C6": -0.76, "C10": -0.74, "Cl14": -0.85, "Ti15": 1.69, "C16": -0.13, "C18": -0.12, "C20": -0.15, "C22": -0.15, "C24": -0.15, "Cl26": -0.76, "Cl27": -0.78}, "work_function_eV": {"clean": 4.31, "with_it": 3.76}, "moment_of_the_cell_μB": 0.63, "largest_move_of_a_slab_atom_Å": 0.08, "wavenumbers_cm-1": "31i 24 25 29 31 38 40 49 50 55 65 72 77 93 98 112 125 135 147 161 163 173 195 229 232 253 302 327 385 396 464 567 571 575 588 594 598 628 677 715 720 786 790 810 825 830 881 893 1005 1007 1051 1057 1073 1122 1185 1190 1250 1354 1356 1360 1379 1388 1391 1400 1403 1422 1424 2837 2916 2938 2965 2981 3006 3009 3009 3023 3104 3127 3137 3143 3156"}}, "notes": ["Whatever has over nine atoms other than H is in a wider cell than the rest. Each energy is taken against its own cell's clean slab."], "doubts": ["Some of these results are doubtful; see the notes after them."], "notes_on_the_results": {"doubts": ["TiCpCl2* has a moment in r²SCAN+rVV10 that differs from rev-vdW-DF2's by over 2 μB, so that energy may include the slab's own magnetism.", "The top has a moment in r²SCAN+rVV10 that differs from rev-vdW-DF2's by over 2 μB, so that energy may include the slab's own magnetism."]}, "run_times": ["a search for a fragment's poses with the learned potential PET-MAD (126 atoms): 1,034 s on 16 vCPUs (AMD EPYC).", "a search for a step's saddles with the learned potential PET-MAD (139 atoms): 5,956 s on 16 vCPUs (AMD EPYC).", "rev-vdW-DF2 search for a saddle and its ends in our DFT code, with the learned potential PET-MAD choosing the steps (139 atoms): 25,036 s on 16 vCPUs (Intel Xeon).", "rev-vdW-DF2 relaxation of a slab in our DFT code (112 atoms): 39 s on 16 vCPUs (AMD EPYC).", "rev-vdW-DF2 single point on a slab in our DFT code, with a search for lower electronic states, 3 runs (112 to 139 atoms): 21 to 218 s each on 16 vCPUs (AMD EPYC).", "r²SCAN+rVV10 single point on a slab in our DFT code, with a search for lower electronic states, 2 runs (112 to 139 atoms): 121 to 2,148 s each on 16 vCPUs (AMD EPYC, Intel Xeon).", "optB88-vdW single point on a slab in our DFT code, with a search for lower electronic states, 2 runs (112 to 139 atoms): 41 to 227 s each on 16 vCPUs (AMD EPYC).", "RPBE single point on a slab in our DFT code, with a search for lower electronic states, 2 runs (112 to 139 atoms): 27 to 293 s each on 16 vCPUs (AMD EPYC, Intel Xeon).", "searches for saddles and their ends with a learned potential, and not DFT (139 atoms): 38 s on one shared H100.", "rev-vdW-DF2 relaxation of a held top in our DFT code, with the learned potential PET-MAD choosing the steps (139 atoms): 215 s on 16 vCPUs (AMD EPYC).", "rev-vdW-DF2 force constants of an adsorbate by finite differences in our DFT code, 5 runs (139 atoms): 1,024 to 2,807 s each on 16 vCPUs (AMD EPYC, Intel Xeon)."]}